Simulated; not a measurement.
{"formula": "NiVO4", "space_group": "C2/m", "property": "band gap", "method": {"name": "HSE06, without phonons or spin–orbit coupling", "program": "dft", "known_error": "In our tests on 44 magnetic insulators of 3d metals, HSE06 missed the measured gap, mostly an edge of absorption, by 0.7 eV on average, and was usually too wide."}, "notes": ["The least direct gap is taken within one spin.", "HSE06's band edges were sought on its k-mesh, at points where the ground state's bands lie at or near their edges, and where its own levels pointed to a narrower gap. So a place that symmetry doesn't fix is usually taken from those bands, and is only rough.", "HSE06 can hold up moments and open a false gap in a compound that is really a metal, as many with one d electron or a mixed valence are.", "Coordinates of k are in the reciprocal axes of the conventional cell.", "The remaining notes are on the crystal's structure and ground state.", "r²SCAN+U can choose the wrong magnetic order, or give one to a crystal that really has none."], "caution": "The crystal's structure or ground state is in some doubt; see the notes after the results.", "structure": {"cell": {"a": 11.467, "b": 3.68, "c": 6.598, "beta": 106.67}, "sites": [["Ni", "4i", 0.2058, 0, 0.3141], ["V", "4i", 0.1039, 0, 0.7407], ["O", "4i", 0.0502, 0, 0.3488], ["O", "4i", 0.1393, 0, 0.9963], ["O", "4i", 0.2596, 0, 0.6487], ["O", "4i", 0.3674, 0, 0.3071]], "relaxed_in": "r²SCAN+U (U = 2.4 eV on Ni and 1 eV on V)", "starting_structure": "a calculated one from the Alexandria database"}, "values": {"band_gap_eV": 1.13, "gap_type": "indirect", "valence_top_at": "near k = (0.78, 0.42, 0.13)", "conduction_bottom_at": "Γ", "least_direct_gap_eV": 1.71, "least_direct_gap_at": "near k = (0.02, 0.04, −0.04)", "sizes_of_the_largest_moments_within_atomic_spheres_μB": {"Ni": 0.92}}, "ground_state": {"method": "r²SCAN+U", "program": "dft", "energy_above_hull_meV_per_atom": 125, "band_gap_eV": 0.0, "magnetic_order": "ferromagnetic", "kind_of_order_is_decided_in_this_method": false}, "notes_on_the_results": {"notes": ["Both edges belong to the majority spin.", "The structure was relaxed as a metal's, since r²SCAN+U leaves it no gap.", "The remaining notes are on the crystal's structure and ground state.", "The magnetic order is undecided, since the lowest states are too close to rank with confidence.", "The crystal comes out as a metal with its U, which suits insulators: a U favours moments, and an order of charges or orbitals that would open a gap can be missed."]}, "run_times": {"this_property": ["HSE06 single point with band energies, 4 runs (12 atoms, 135 k-points, spin-polarised): from 2.9 min (bands at 5 k-points) to 6.0 min (bands at 15 k-points) on 16 vCPUs (AMD EPYC), summing to 19 min."]}}